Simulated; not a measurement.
{"formula": "Y2RhIr3Ge4", "space_group": "P-4m2", "property": "Bader charges", "method": {"name": "r²SCAN, with Bader's analysis of the density", "program": "our DFT code", "known_error": "In our tests on over 100 crystals, our DFT code's and VASP's mean charges of an element differed by 0.01 e in the median, and by about 0.3 e at most, in perchlorates, where our DFT code's match a calculation with all the electrons."}, "notes": ["Sites are numbered by element in the order of the structure's list, and are given only where an element's atoms differ by 0.05 e or more.", "A Bader charge is not an oxidation state: in a salt it's usually smaller, and in an alloy it also counts how the atoms share the space.", "Our own script averages the atoms' charges, and gives any maximum of the density on a bond between two like atoms of a non-metal or metalloid to those atoms.", "Electrons between the atoms, as in an electride, count as an atom's unless the density has a maximum there.", "The values leave out spin–orbit coupling."], "structure": {"cell": {"a": 4.193, "c": 10.07}, "sites": [["Y", "2g", 0, 0.5, 0.2538], ["Rh", "1a", 0, 0, 0], ["Ir", "1b", 0.5, 0.5, 0], ["Ir", "2g", 0, 0.5, 0.6302], ["Ge", "1c", 0.5, 0.5, 0.5], ["Ge", "1d", 0, 0, 0.5], ["Ge", "2g", 0, 0.5, 0.8693]], "relaxed_in": "r²SCAN", "starting_structure": "a calculated one from the Alexandria database"}, "values": {"mean_charges_e": {"Y": 1.83, "Rh": -0.61, "Ir": -1.35, "Ge": 0.25}, "charges_of_unlike_sites_e": {"Ir1": -1.04, "Ir2": -1.51, "Ge1": 0.32, "Ge2": 0.32, "Ge3": 0.19}, "mean_basin_volumes_Å3": {"Y": 15.1, "Rh": 18.8, "Ir": 23.1, "Ge": 14.7}}, "ground_state": {"method": "r²SCAN", "program": "our DFT code", "energy_above_hull_meV_per_atom": 11, "magnetic_order": "none"}, "run_times": {"this_property": ["Our DFT code, r²SCAN single point with Bader charges (10 atoms, 486 k-points): 52 s on 4 vCPUs (AMD EPYC)."]}}